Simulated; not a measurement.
{"series": "X–H + H in a bond of the channel → bare X + H₂, in a cell of charge +1 (X is the site's own atom), at the dangling bond that H104 leaves in a stack of HfO₂/SiO₂ on Si(001), and in stacks of the same bonding, by the channel's share of Ge", "what_changes": "the channel's share of Ge", "about": "These values are gathered from the members' own records, and the series may have further members that aren't given here. A pair of members is compared in the methods that have both. The methods disagree on it if two put it in opposite orders, each by more than any stated margin, and it's otherwise too close to tell if one is within that margin. Signs are counted likewise. A percentage is null where the mean size is within the margin. Agreement between methods doesn't show that they're right.", "quantities": [{"quantity": "the barrier from the start, in eV", "methods_and_checks": [{"for": ["0%: a dangling bond on Si, backed by three Si, with Si"], "about": "Plane-wave PAW DFT, with waves that fade out about a cutoff of 510 eV and end at 561, the one k-point (¼, ¼, ¼) and 0.01 eV of Gaussian smearing. A learned potential proposed each route, and r²SCAN and HSE06 each relaxed its ends and its elastic band, unless a member's note says otherwise. The other hybrids are single points on HSE06's path, and the other functionals on r²SCAN's. Each member has its own lowest route, so the partner atoms can differ, as well as what the series changes. A route has a start and an end. Each is this route's own local minimum, with the reactants or the products side by side, and their lowest form can lie well under it. A site alone was relaxed once from the clean stack's structure, with no search for lower forms. Against 10 measured activation energies of H₂'s reaction with dangling bonds and of the H's loss, with zero-point terms, HSE06 was 0.35 eV off on average (16% of their size). That missed our marks, but beat predicting no change between like cases. The others' mean misses were: HISS 0.36 eV (17%), r²SCAN 0.39 eV (18%). At the Si and Ge of a channel, its barriers counted from H₂ in the gas were on average 0.33 eV too low (21%), and its energies to free an H atom 0.48 eV too high (18%). Some of the measured barriers count from H₂ dissolved in the oxide, which could move that first error by 0.1 eV (6%) either way. Those are all in Si, SiGe, SiC or SiO₂, and no other material's, passivant's or step's energy was checked. For HfO₂/SiO₂ on Si(001), the HSE06 barrier for holes from Si into amorphous SiO₂, as a mean over its interfaces, is 0.61 eV (14%) under the median of 4 laboratories' measurements. For HfO₂/SiO₂ on Si(001), the HSE06 barrier for holes from amorphous HfO₂ into amorphous SiO₂, as a mean over its interfaces, is 0.54 eV (53%) under the median of 2 laboratories' measurements. For HfO₂/SiO₂ on Si(001), the HSE06 barrier for electrons from the valence edge of Si into amorphous SiO₂, as a mean over its interfaces, is 0.63 eV (15%) under the median of 2 laboratories' measurements. "}, {"for": ["25%: a dangling bond on Si, backed by two Si and one Ge, with Si₀.₇₅Ge₀.₂₅"], "about": "Plane-wave PAW DFT, with waves that fade out about a cutoff of 510 eV and end at 561, the one k-point (¼, ¼, ¼) and 0.01 eV of Gaussian smearing. A learned potential proposed each route, and r²SCAN and HSE06 each relaxed its ends and its elastic band, unless a member's note says otherwise. The other hybrids are single points on HSE06's path, and the other functionals on r²SCAN's. Each member has its own lowest route, so the partner atoms can differ, as well as what the series changes. A route has a start and an end. Each is this route's own local minimum, with the reactants or the products side by side, and their lowest form can lie well under it. A site alone was relaxed once from the clean stack's structure, with no search for lower forms. Against 10 measured activation energies of H₂'s reaction with dangling bonds and of the H's loss, with zero-point terms, HSE06 was 0.35 eV off on average (16% of their size). That missed our marks, but beat predicting no change between like cases. The others' mean misses were: HISS 0.36 eV (17%), r²SCAN 0.39 eV (18%). At the Si and Ge of a channel, its barriers counted from H₂ in the gas were on average 0.33 eV too low (21%), and its energies to free an H atom 0.48 eV too high (18%). Some of the measured barriers count from H₂ dissolved in the oxide, which could move that first error by 0.1 eV (6%) either way. Those are all in Si, SiGe, SiC or SiO₂, and no other material's, passivant's or step's energy was checked. For HfO₂/SiO₂ on Si₀.₇₅Ge₀.₂₅(001), the HSE06 barrier for holes from amorphous HfO₂ into amorphous SiO₂, as a mean over its interfaces, is 0.54 eV (53%) under the median of 2 laboratories' measurements. "}], "members": [{"member": "0%: a dangling bond on Si, backed by three Si, with Si", "HSE06": 0.86, "HISS": 1.0, "r²SCAN": 0.86}, {"member": "25%: a dangling bond on Si, backed by two Si and one Ge, with Si₀.₇₅Ge₀.₂₅", "note": "In r²SCAN another route's start, with the reactants placed otherwise, lies 0.11 eV under this one's, so the barrier from there is that much higher.", "HSE06": 0.83, "HISS": 0.98, "r²SCAN": 0.85}], "agreement": {"margin": 0.05, "all methods": {"on_each_member's_sign": {"agree": 2, "disagree": 0}, "on_each_pair's_order": {"agree": 0, "disagree": 0, "too_close_to_tell": 1}}, "HISS against HSE06": {"on_each_member's_sign": {"agree": 2, "disagree": 0}, "on_each_pair's_order": {"agree": 0, "disagree": 0, "too_close_to_tell": 1}, "mean_difference": 0.145, "mean_absolute_difference_as_percent_of_the_mean_size": 17.2, "mean_absolute_difference_in_changes_between_members_as_percent_of_their_mean_size": null}, "r²SCAN against HSE06": {"on_each_member's_sign": {"agree": 2, "disagree": 0}, "on_each_pair's_order": {"agree": 0, "disagree": 0, "too_close_to_tell": 1}, "mean_difference": 0.01, "mean_absolute_difference_as_percent_of_the_mean_size": 1.2, "mean_absolute_difference_in_changes_between_members_as_percent_of_their_mean_size": null}}}, {"quantity": "the reverse barrier, in eV", "methods_and_checks": [{"for": ["0%: a dangling bond on Si, backed by three Si, with Si"], "about": "Plane-wave PAW DFT, with waves that fade out about a cutoff of 510 eV and end at 561, the one k-point (¼, ¼, ¼) and 0.01 eV of Gaussian smearing. A learned potential proposed each route, and r²SCAN and HSE06 each relaxed its ends and its elastic band, unless a member's note says otherwise. The other hybrids are single points on HSE06's path, and the other functionals on r²SCAN's. Each member has its own lowest route, so the partner atoms can differ, as well as what the series changes. A route has a start and an end. Each is this route's own local minimum, with the reactants or the products side by side, and their lowest form can lie well under it. A site alone was relaxed once from the clean stack's structure, with no search for lower forms. Against 10 measured activation energies of H₂'s reaction with dangling bonds and of the H's loss, with zero-point terms, HSE06 was 0.35 eV off on average (16% of their size). That missed our marks, but beat predicting no change between like cases. The others' mean misses were: HISS 0.36 eV (17%), r²SCAN 0.39 eV (18%). At the Si and Ge of a channel, its barriers counted from H₂ in the gas were on average 0.33 eV too low (21%), and its energies to free an H atom 0.48 eV too high (18%). Some of the measured barriers count from H₂ dissolved in the oxide, which could move that first error by 0.1 eV (6%) either way. Those are all in Si, SiGe, SiC or SiO₂, and no other material's, passivant's or step's energy was checked. For HfO₂/SiO₂ on Si(001), the HSE06 barrier for holes from Si into amorphous SiO₂, as a mean over its interfaces, is 0.61 eV (14%) under the median of 4 laboratories' measurements. For HfO₂/SiO₂ on Si(001), the HSE06 barrier for holes from amorphous HfO₂ into amorphous SiO₂, as a mean over its interfaces, is 0.54 eV (53%) under the median of 2 laboratories' measurements. For HfO₂/SiO₂ on Si(001), the HSE06 barrier for electrons from the valence edge of Si into amorphous SiO₂, as a mean over its interfaces, is 0.63 eV (15%) under the median of 2 laboratories' measurements. "}, {"for": ["25%: a dangling bond on Si, backed by two Si and one Ge, with Si₀.₇₅Ge₀.₂₅"], "about": "Plane-wave PAW DFT, with waves that fade out about a cutoff of 510 eV and end at 561, the one k-point (¼, ¼, ¼) and 0.01 eV of Gaussian smearing. A learned potential proposed each route, and r²SCAN and HSE06 each relaxed its ends and its elastic band, unless a member's note says otherwise. The other hybrids are single points on HSE06's path, and the other functionals on r²SCAN's. Each member has its own lowest route, so the partner atoms can differ, as well as what the series changes. A route has a start and an end. Each is this route's own local minimum, with the reactants or the products side by side, and their lowest form can lie well under it. A site alone was relaxed once from the clean stack's structure, with no search for lower forms. Against 10 measured activation energies of H₂'s reaction with dangling bonds and of the H's loss, with zero-point terms, HSE06 was 0.35 eV off on average (16% of their size). That missed our marks, but beat predicting no change between like cases. The others' mean misses were: HISS 0.36 eV (17%), r²SCAN 0.39 eV (18%). At the Si and Ge of a channel, its barriers counted from H₂ in the gas were on average 0.33 eV too low (21%), and its energies to free an H atom 0.48 eV too high (18%). Some of the measured barriers count from H₂ dissolved in the oxide, which could move that first error by 0.1 eV (6%) either way. Those are all in Si, SiGe, SiC or SiO₂, and no other material's, passivant's or step's energy was checked. For HfO₂/SiO₂ on Si₀.₇₅Ge₀.₂₅(001), the HSE06 barrier for holes from amorphous HfO₂ into amorphous SiO₂, as a mean over its interfaces, is 0.54 eV (53%) under the median of 2 laboratories' measurements. "}], "members": [{"member": "0%: a dangling bond on Si, backed by three Si, with Si", "HSE06": 0.46, "HISS": 0.51, "r²SCAN": 0.54}, {"member": "25%: a dangling bond on Si, backed by two Si and one Ge, with Si₀.₇₅Ge₀.₂₅", "note": "In r²SCAN another route's start, with the reactants placed otherwise, lies 0.11 eV under this one's, so the barrier from there is that much higher.", "HSE06": 0.57, "HISS": 0.59, "r²SCAN": 0.64}], "agreement": {"margin": 0.05, "all methods": {"on_each_member's_sign": {"agree": 2, "disagree": 0}, "on_each_pair's_order": {"agree": 1, "disagree": 0}}, "HISS against HSE06": {"on_each_member's_sign": {"agree": 2, "disagree": 0}, "on_each_pair's_order": {"agree": 1, "disagree": 0}, "mean_difference": 0.035, "mean_absolute_difference_as_percent_of_the_mean_size": 6.8, "mean_absolute_difference_in_changes_between_members_as_percent_of_their_mean_size": 27.3}, "r²SCAN against HSE06": {"on_each_member's_sign": {"agree": 2, "disagree": 0}, "on_each_pair's_order": {"agree": 1, "disagree": 0}, "mean_difference": 0.075, "mean_absolute_difference_as_percent_of_the_mean_size": 14.6, "mean_absolute_difference_in_changes_between_members_as_percent_of_their_mean_size": 9.1}}}, {"quantity": "the reaction energy, in eV", "methods_and_checks": [{"for": ["0%: a dangling bond on Si, backed by three Si, with Si"], "about": "Plane-wave PAW DFT, with waves that fade out about a cutoff of 510 eV and end at 561, the one k-point (¼, ¼, ¼) and 0.01 eV of Gaussian smearing. A learned potential proposed each route, and r²SCAN and HSE06 each relaxed its ends and its elastic band, unless a member's note says otherwise. The other hybrids are single points on HSE06's path, and the other functionals on r²SCAN's. Each member has its own lowest route, so the partner atoms can differ, as well as what the series changes. A route has a start and an end. Each is this route's own local minimum, with the reactants or the products side by side, and their lowest form can lie well under it. A site alone was relaxed once from the clean stack's structure, with no search for lower forms. Against 10 measured activation energies of H₂'s reaction with dangling bonds and of the H's loss, with zero-point terms, HSE06 was 0.35 eV off on average (16% of their size). That missed our marks, but beat predicting no change between like cases. The others' mean misses were: HISS 0.36 eV (17%), r²SCAN 0.39 eV (18%). At the Si and Ge of a channel, its barriers counted from H₂ in the gas were on average 0.33 eV too low (21%), and its energies to free an H atom 0.48 eV too high (18%). Some of the measured barriers count from H₂ dissolved in the oxide, which could move that first error by 0.1 eV (6%) either way. Those are all in Si, SiGe, SiC or SiO₂, and no other material's, passivant's or step's energy was checked. For HfO₂/SiO₂ on Si(001), the HSE06 barrier for holes from Si into amorphous SiO₂, as a mean over its interfaces, is 0.61 eV (14%) under the median of 4 laboratories' measurements. For HfO₂/SiO₂ on Si(001), the HSE06 barrier for holes from amorphous HfO₂ into amorphous SiO₂, as a mean over its interfaces, is 0.54 eV (53%) under the median of 2 laboratories' measurements. For HfO₂/SiO₂ on Si(001), the HSE06 barrier for electrons from the valence edge of Si into amorphous SiO₂, as a mean over its interfaces, is 0.63 eV (15%) under the median of 2 laboratories' measurements. "}, {"for": ["25%: a dangling bond on Si, backed by two Si and one Ge, with Si₀.₇₅Ge₀.₂₅"], "about": "Plane-wave PAW DFT, with waves that fade out about a cutoff of 510 eV and end at 561, the one k-point (¼, ¼, ¼) and 0.01 eV of Gaussian smearing. A learned potential proposed each route, and r²SCAN and HSE06 each relaxed its ends and its elastic band, unless a member's note says otherwise. The other hybrids are single points on HSE06's path, and the other functionals on r²SCAN's. Each member has its own lowest route, so the partner atoms can differ, as well as what the series changes. A route has a start and an end. Each is this route's own local minimum, with the reactants or the products side by side, and their lowest form can lie well under it. A site alone was relaxed once from the clean stack's structure, with no search for lower forms. Against 10 measured activation energies of H₂'s reaction with dangling bonds and of the H's loss, with zero-point terms, HSE06 was 0.35 eV off on average (16% of their size). That missed our marks, but beat predicting no change between like cases. The others' mean misses were: HISS 0.36 eV (17%), r²SCAN 0.39 eV (18%). At the Si and Ge of a channel, its barriers counted from H₂ in the gas were on average 0.33 eV too low (21%), and its energies to free an H atom 0.48 eV too high (18%). Some of the measured barriers count from H₂ dissolved in the oxide, which could move that first error by 0.1 eV (6%) either way. Those are all in Si, SiGe, SiC or SiO₂, and no other material's, passivant's or step's energy was checked. For HfO₂/SiO₂ on Si₀.₇₅Ge₀.₂₅(001), the HSE06 barrier for holes from amorphous HfO₂ into amorphous SiO₂, as a mean over its interfaces, is 0.54 eV (53%) under the median of 2 laboratories' measurements. "}], "members": [{"member": "0%: a dangling bond on Si, backed by three Si, with Si", "HSE06": 0.4, "HISS": 0.49, "r²SCAN": 0.32}, {"member": "25%: a dangling bond on Si, backed by two Si and one Ge, with Si₀.₇₅Ge₀.₂₅", "note": "In r²SCAN another route's start, with the reactants placed otherwise, lies 0.11 eV under this one's, so the barrier from there is that much higher.", "HSE06": 0.26, "HISS": 0.39, "r²SCAN": 0.21}], "agreement": {"margin": 0.05, "all methods": {"on_each_member's_sign": {"agree": 2, "disagree": 0}, "on_each_pair's_order": {"agree": 1, "disagree": 0}}, "HISS against HSE06": {"on_each_member's_sign": {"agree": 2, "disagree": 0}, "on_each_pair's_order": {"agree": 1, "disagree": 0}, "mean_difference": 0.11, "mean_absolute_difference_as_percent_of_the_mean_size": 33.3, "mean_absolute_difference_in_changes_between_members_as_percent_of_their_mean_size": 28.6}, "r²SCAN against HSE06": {"on_each_member's_sign": {"agree": 2, "disagree": 0}, "on_each_pair's_order": {"agree": 1, "disagree": 0}, "mean_difference": -0.065, "mean_absolute_difference_as_percent_of_the_mean_size": 19.7, "mean_absolute_difference_in_changes_between_members_as_percent_of_their_mean_size": 21.4}}}]}